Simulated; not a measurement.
{"formula": "NHS7", "space_group": "Pnma", "property": "relaxed structure and formation energy", "method": {"name": "r²SCAN+rVV10", "program": "dft", "known_error": "On molecular and organic crystals with hydrogen in our tests, none with a Hubbard U, it put 14 formation energies 0.1 eV per atom below their measured enthalpies, and made volumes 5% too small, on average. Its competing phases and elements may have used any of our builds. Put on one zero, their energies agreed within 0.13 meV per atom in nine of ten, but about one magnetic run in fifty ended in another state."}, "notes": ["The hull is built from a list of measured and predicted phases of these elements, in the same method. Most of those were relaxed by a learned potential and then loosely by DFT, which in a few left the potential's cell as it was.", "The cohesive energy is relative to free atoms, and not to free molecules.", "A label such as S1 counts that element's sites, in the structure's order.", "In a crystal of molecules, the gap in r²SCAN+rVV10 was typically 35 to 45% narrower than by G₀W₀ in our tests."], "caution": "Some of these results are doubtful; see the notes after them.", "structure": {"cell": {"a": 7.746, "b": 13.183, "c": 7.579}, "sites": [["N", "4c", 0.2352, 0.25, 0.2121], ["H", "4c", 0.1041, 0.25, 0.1994], ["S", "4c", 0.3888, 0.25, 0.7975], ["S", "8d", 0.0271, 0.624, 0.1632], ["S", "8d", 0.1692, 0.6375, 0.7429], ["S", "8d", 0.2216, 0.5818, 0.9902]], "relaxed_in": "r²SCAN+rVV10", "before_relaxation": {"source": "a measured one from the Crystallography Open Database", "space_group": "Pnma", "cell": {"a": 7.823, "b": 13.091, "c": 7.607}, "sites": [["N", "4c", 0.2406, 0.25, 0.2125], ["H", "4c", 0.1241, 0.25, 0.2041], ["S", "4c", 0.379, 0.25, 0.7946], ["S", "8d", 0.0343, 0.6241, 0.1621], ["S", "8d", 0.1638, 0.6371, 0.7454], ["S", "8d", 0.2249, 0.5819, 0.9895]]}}, "values": {"formation_energy_eV_per_atom": 0.036, "energy_above_hull_meV_per_atom": 103, "cohesive_energy_eV_per_atom": 3.15, "band_gap_eV": 2.81, "gap_is_direct": true, "least_direct_gap_eV": 2.81, "density_g_per_cm3": 2.05, "volume_Å3_per_atom": 21.5, "magnetic_order": "none", "dimensions_of_bonding": 0, "is_polar": false, "nearest_neighbours_Å": {"N–H": 1.02, "N–S": 1.67, "S–S": 2.05}, "neighbours": {"N": "1 H at 1.02 Å and 2 S at 1.67 Å (S–N–S 125°)", "H": "1 N at 1.02 Å, facing 2 S at 2.62 Å (N–H···S 142°)", "S1": "2 S at 2.05 Å (108° apart)", "S2": "2 S at 2.05 and 2.07 Å (107° apart)", "S3": "1 N at 1.67 Å and 1 S at 2.05 Å (N–S–S 111°)", "S4": "2 S at 2.05 and 2.07 Å (110° apart)"}, "lowest_mixture_of_other_formulas": [{"formula": "S", "share_of_atoms": 0.708}, {"formula": "(NH4)2S5", "space_group": "P2_1/c", "share_of_atoms": 0.208, "formation_energy_eV_per_atom": -0.3, "structure_is_from": "the Materials Project"}, {"formula": "N2", "space_group": "P4_2/mnm", "share_of_atoms": 0.083, "formation_energy_eV_per_atom": -0.047, "structure_is_from": "the Materials Project"}], "energy_above_that_mixture_meV_per_atom": 103}, "measured": ["Measured at an unlisted temperature: a = 7.823 Å, b = 13.091 Å and c = 7.607 Å (Hecht et al., Zeitschrift für anorganische und allgemeine Chemie 426, 43, 1976; COD 1540065). The relaxed volume is 0.7% smaller. In the measured cell, the relaxed fractional coordinates put every atom but H within 0.08 Å of its measured place, and every H within 0.16 Å. A measured place of H is often rough, above all where it was found with X-rays, which hardly see H and put it too near the atom that it is bonded to.", "Measured: density 2.01 g/cm³ (orthorhombic, 293 K).", "Measured: density 2.01 g/cm³ (orthorhombic).", "Measured: formation enthalpy 89.3 kJ/mol (298 K)."], "notes_on_the_results": {"notes": ["DFT reaches this structure both by itself and after a learned potential has taken the relaxation's first steps. No distortion of lower symmetry was looked for, except any that an order of spins or orbitals brings, so the crystal may be unstable against one.", "The strongest bonds, judged by their lengths, form separate NHS₇ groups, and the shortest contact between those is H–S at 2.62 Å. Between atoms other than H it is N–S at 3.36 Å.", "The formation energy is relative to N₂ molecules, H₂ molecules and orthorhombic S₈.", "Learned potentials relaxed some other structures of this formula and put them higher, and DFT didn't calculate them, so one may still be lower.", "The relaxed crystal is itself among the listed phases, one from the Materials Project, and the Materials Project or the COD lists a sample in its space group.", "No moments survive from a start with parallel spins.", "The band gap is direct, at Γ."]}, "run_times": {"relaxation_and_ground_state": ["The learned potential PET-MAD, first guess at the structure, which DFT may not use (36 atoms): 20 s on 4 vCPUs (AMD EPYC).", "r²SCAN+rVV10 single point, 2 runs (36 atoms, 18 k-points, spin-polarised): 20 to 21 s each on 16 vCPUs (Intel Xeon).", "r²SCAN+rVV10 relaxation, 5 runs (36 atoms): from 8 s (8 k-points, 6 steps) to 37 s (18 k-points, 12 steps) on 16 vCPUs, summing to 86 s.", "r²SCAN+rVV10 single point with band energies, 2 runs (36 atoms, 18 k-points): 14 s (bands at 4 k-points) and 21 s (bands at 22 k-points) on 16 vCPUs (Intel Xeon).", "Together these used 45 vCPU-minutes."]}}